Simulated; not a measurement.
{"film": "amorphous In–Ga–Zn oxide (In:Ga:Zn = 3:1:1)", "defect": "one H in an oxygen vacancy", "method": "Plane-wave PAW DFT in VASP 6.6.1, with the potentials In_d, Ga_d_GW, Zn, O and H, at 450 eV, in a periodic amorphous cell of about 72 metal atoms, made self-consistent at the one k-point (¼, ¼, ¼). Each run begins with a rough one in PBEsol, which in a charged cell gives a BRMIX warning, as it starts from neutral atoms. Every run is a single point at a structure that r²SCAN relaxed in our DFT code, in a cell that a learned potential had quenched. A defect's structure is a minimum from a search about one site. It needn't be the lowest there, nor its charge the stable one. The cell has one defect for about 100 O, and a uniform background cancels any charge. Its O are matched to the perfect film's by the least movement, which also names any vacant site, and a distance from the defect is from the nearest of that site and its H. r²SCAN and LAK are meta-GGAs, and HSE06 is a screened hybrid. A shift is a core electron's binding energy, as XPS sees it, less its element's mean in the perfect cell. An initial-state shift has no hole, and is that of the depth of r²SCAN's 1s level, for the metals too. A shift with the hole comes from the cost in total energy of taking an electron from one atom's O 1s, In 3d, Ga 2p or Zn 2p shell and out of the cell, while the valence electrons relax, without spin, and the atoms and the other core electrons are held. That cost less the 1s level's depth is set against its mean over eight O, or two atoms of that metal, drawn at random from the perfect cell, and the difference is added to the initial-state shift. A defect's cell is aligned with the perfect one on the levels of the half of the atoms that lie furthest from the defect. The atoms described are any hydroxyl's O, the nearest metal to any H on metal and, where electrons are trapped, the nearby metal or pair of metals whose spheres gain most s electrons in r²SCAN. Beside an H, those must also match the metals that hold the electrons in our DFT code. If that leaves no O or no metal, the most changed one is added, which is that within 4 Å whose 1s level the defect moves most, up or down. In, Ga and Zn count as bonded to O within 2.65, 2.35 and 2.5 Å, and to H within 2.45, 2.2 and 2.25, and H to O within 1.3.", "film's_making": "The film is modelled by 8 cubic, periodic and stoichiometric cells of 168 atoms, with no surface and no hydrogen of their own. A learned potential cooled each from a melt, at 10 K/ps from 1,900 to 700 K, at no pressure. r²SCAN relaxed the cells to zero pressure, though a cube keeps a shear stress of about 1 GPa, and aged them: it put a vacancy (neutral, and +2) or a proton at each O, or a hydride beside each metal atom, relaxed, undid that and relaxed again, and kept any form that was over 0.04 eV lower with no O–O or metal–metal bond. A wider search can still find lower ones. A sputtered or ALD film isn't made so, and its structure may differ.", "known_errors": "An initial-state shift can have the wrong sign beside a defect: in our first 450 or so defects, r²SCAN's hole added 0.4 to 1.0 eV at a hydroxyl, and took 0.3 to 1.0 eV from a metal with trapped electrons, 0.2 ± 0.1 from a hydride's metal and 0.1 ± 0.2 from an O beside a vacancy. Beside a charged defect that was alone, with no free carriers, the shifts would be roughly 0.2 eV higher for each positive charge and lower for each negative one, which can be 100% of them, and that isn't added. The few drawn atoms leave the zero of the shifts with a hole unsure by about 0.04 eV, or 8% of a shift of 0.5 eV. In five defects' cells, a cutoff of 600 eV or four k-points moved r²SCAN's shifts by at most 0.01 eV, or 2% of their mean size. Between gases, such shifts were within about 5% of those of PySCF with all electrons, though each metal had only two or three gases. No larger cell was tried, and no second code has repeated a film.", "lab_check": "Against hydroxyls' measured O 1s shifts in eight crystalline hydroxides and oxyhydroxides, r²SCAN's were 14% (0.16 eV) off on average, mostly too small, which passes our bar of 25%. LAK's and HSE06's were 12% off. In amorphous InGaZnO₄, ZnGa₂O₄ and ZnAl₂O₄, seven separations of O 1s from a metal's line, less the same in that metal's own oxide, were 92% (0.23 eV) off in r²SCAN, which misses that bar, though the sources themselves scatter by 0.1 to 0.3 eV. The shifts of metal–metal bonds in GaSe and InSe had the right sign and were 33% too small, but are too few for a test. No shift at a vacancy or a hydride was checked.", "series": "XPS shifts: single H atoms in oxygen vacancies in amorphous In–Ga–Zn oxide (In:Ga:Zn = 3:1:1)", "cell": {"name": "cell 2, site 159", "atoms_with_no_defect": "In42 Ga14 Zn14 O98", "side_Å": 12.91, "film's_density_g/cm³": 6.27}, "charge": "−1", "hydrogen_is": "H on metal", "metals_about_the_vacant_site_in_the_perfect_film": "In2Zn2", "atoms_within_4_Å_of_the_defect_or_described_below,_by_their_numbers_in_this_cell,_xyz_in_Å": "the vacant site: -2.45 -2.15 2.24; H 167: 0.00 0.00 0.00; In 30: -1.03 -1.70 2.91; Ga 53: -2.76 -3.68 2.72; Zn 65: 1.60 -0.03 0.35; O 166: -1.28 -1.75 0.92; In 21: -1.44 0.47 -1.07; Zn 60: -3.10 -1.51 0.39; O 98: -3.78 -3.49 1.08; O 131: 1.60 1.97 0.77; O 79: -1.87 0.20 3.50; Zn 62: -0.53 -2.66 -0.57; O 81: -0.51 2.39 -1.33; O 118: -0.15 0.08 -2.88; O 87: 2.51 0.39 -1.39; O 96: -2.06 -1.50 -1.44; O 148: -2.83 0.62 0.62; O 141: 2.25 -1.82 0.75; O 155: -4.33 -3.95 3.76; Ga 45: -4.75 -2.24 4.51; O 153: 0.84 -0.67 3.10; O 90: 0.50 -3.49 2.92; O 111: -2.09 -5.43 2.64; O 162: -1.12 -4.44 0.11; In 0: 1.85 -1.13 -2.70; In 5: -2.11 1.78 2.15; O 139: -4.38 -0.39 4.64; O 85: 0.80 -2.90 -1.94; O 117: -4.86 -0.92 -0.14; O 143: -6.05 -2.02 2.98; In 8: 0.11 3.63 0.61; In 17: -5.71 -3.84 1.88; O 125: -0.22 2.55 2.71; In 32: -2.40 -0.21 5.44; In 15: 2.65 2.53 -1.03; Ga 48: 0.08 1.92 -3.29; In 33: -3.26 -4.66 -0.66; O 116: -3.29 -2.21 6.08; Zn 58: -6.10 -0.95 1.36; In 11: -0.03 -5.23 1.82", "about_this_form": ["A wider search in r²SCAN has since found a lower form at this site and charge.", "In r²SCAN this form's highest filled level lies over the conduction edge or within 0.3 eV of it, so in a larger cell the band may take its electrons.", "Its H is bonded as at charge +1, and metals nearby trap the two further electrons. Except in Ga-rich films with no In, such forms nearly always lie over their site's form at +1 in HSE06, even with the Fermi level at the conduction edge."], "atoms": [{"line": "O 1s of atom 166", "is": "the most changed O within 4 Å", "neighbours_(and_how_many_O_each_metal_has)": "Zn at 1.90 Å (4 O), Zn at 1.91 Å (5 O), In at 2.01 Å (4 O)", "from_the_defect_Å": 1.8, "in_the_perfect_film": "Zn at 2.00 Å (4 O), Zn at 2.06 Å (4 O), In at 2.12 Å (5 O), In at 2.21 Å (6 O)", "moved_from_there_Å": 1.53, "initial-state_shift_in_r²SCAN_eV": -1.3, "of_which_the_change_from_the_perfect_film_eV": -1.36, "shift_with_the_hole_eV": {"r²SCAN": -1.32, "LAK": -1.41, "HSE06": -1.44}}, {"line": "Zn 2p of atom 65", "is": "the nearest metal to an H on metal", "neighbours": "O at 1.94, 2.01 and 2.05 Å; H at 1.64 Å; nearest metal In at 3.10 Å", "from_the_defect_Å": 1.64, "in_the_perfect_film": "O at 1.99, 2.00, 2.00 and 2.06 Å; nearest metal In at 3.12 Å", "moved_from_there_Å": 0.14, "initial-state_shift_in_r²SCAN_eV": 0.17, "of_which_the_change_from_the_perfect_film_eV": 0.33, "shift_with_the_hole_eV": {"r²SCAN": -0.19, "LAK": -0.22, "HSE06": -0.21}}, {"line": "Ga 2p of atom 53", "is": "a metal with a share of the trapped electrons", "neighbours": "O at 1.87, 1.91 and 1.95 Å; nearest metal In at 2.63 Å", "from_the_defect_Å": 1.64, "in_the_perfect_film": "O at 1.81, 1.81, 1.87 and 1.87 Å; nearest metal Zn at 2.97 Å", "moved_from_there_Å": 0.45, "s_electrons_gained_in_r²SCAN": 0.11, "initial-state_shift_in_r²SCAN_eV": 0.17, "of_which_the_change_from_the_perfect_film_eV": 0.05, "shift_with_the_hole_eV": {"r²SCAN": -0.38, "LAK": -0.44, "HSE06": -0.41}}, {"line": "In 3d of atom 30", "is": "a metal with a share of the trapped electrons", "neighbours": "O at 2.01, 2.15, 2.17 and 2.36 Å; nearest metal Ga at 2.63 Å", "from_the_defect_Å": 1.63, "in_the_perfect_film": "O at 2.05, 2.09, 2.12, 2.12 and 2.31 Å; nearest metal In at 3.19 Å", "moved_from_there_Å": 0.8, "s_electrons_gained_in_r²SCAN": 0.09, "initial-state_shift_in_r²SCAN_eV": -0.33, "of_which_the_change_from_the_perfect_film_eV": -0.3, "shift_with_the_hole_eV": {"r²SCAN": -0.78, "LAK": -0.84, "HSE06": -0.86}}], "other_atoms_within_4_Å": {"columns": "the atom (and its neighbours), its distance from the defect in Å, its initial-state shift in r²SCAN, and the change in that from the perfect film, in eV", "rows": ["In 21 (5 O and 1 H, was 6 O) 1.85 -0.15 -0.14", "Zn 60 (5 O) 2.06 -0.18 -0.32", "O 98 (In2GaZn) 2.22 0.41 0.01", "O 131 (In3Zn) 2.66 -0.30 -0.04", "O 79 (In3) 2.73 -0.52 -0.10", "Zn 62 (4 O) 2.77 -0.30 -0.22", "O 81 (In3Ga) 2.78 -0.15 -0.01", "O 118 (In3Ga) 2.88 0.07 -0.08", "O 87 (In3Zn) 2.90 -0.39 -0.20", "O 96 (InGaZn2) 2.93 -0.22 -0.57", "O 148 (In3Zn) 2.97 -0.15 -0.27", "O 141 (In2Zn) 2.99 -0.55 -0.01", "O 155 (In2Ga2) 3.02 0.40 0.04", "Ga 45 (5 O) 3.23 0.26 0.02", "O 153 (In2Ga) 3.28 -0.23 -0.20", "O 90 (In4) 3.32 -0.02 -0.28", "O 111 (In3Ga) 3.33 0.11 -0.30", "O 162 (In3Zn) 3.40 -0.58 -0.26", "In 0 (6 O) 3.46 0.12 -0.09", "In 5 (5 O) 3.49 -0.24 -0.21", "O 139 (In2Ga) 3.55 0.20 -0.06", "O 85 (In3Zn) 3.58 -0.03 0.07", "O 117 (InZn3) 3.60 -0.09 -0.10", "O 143 (InGaZn2) 3.67 0.36 -0.04", "In 8 (7 O) 3.68 0.20 -0.04", "In 17 (5 O) 3.69 0.30 -0.15", "O 125 (In3Ga) 3.73 0.28 0.00", "In 32 (5 O) 3.74 -0.18 -0.02", "In 15 (6 O) 3.81 -0.11 -0.03", "Ga 48 (5 O) 3.81 -0.17 0.09", "In 33 (6 O) 3.92 -0.39 0.03", "O 116 (In3Ga) 3.93 0.23 -0.01", "Zn 58 (4 O) 3.94 0.08 -0.08", "In 11 (6 O) 3.94 -0.13 -0.11"]}, "initial-state_shifts_in_r²SCAN_of_the_cell's_97_O": {"mean_change_from_the_perfect_film_of_the_21_within_4_Å_eV": -0.18, "greatest_eV": {"here": 0.86, "at_the_same_sites_in_the_perfect_film": 0.88}, "number_over_+0.8_eV": {"here": 1, "at_the_same_sites_in_the_perfect_film": 1}}, "rough_addition_to_the_shifts_beside_the_defect_if_it_were_alone,_with_no_background_or_free_carriers,_as_a_point_charge_in_the_film's_calculated_static_permittivity_eV": -0.19, "mean_seconds_for_one_hole_on_16_vCPUs,_with_the_last_two_starting_from_r²SCAN's_orbitals": {"the start in PBEsol": 261, "r²SCAN": 482, "LAK": 756, "HSE06": 2834}, "run_times": ["r²SCAN ground state, with core levels and field gradients, in VASP, 2 runs (168 atoms): 567 to 664 s each on 16 vCPUs (AMD EPYC, Intel Xeon).", "single points with a core hole in r²SCAN, then LAK, then HSE06, in VASP, 4 runs (168 atoms): 3,513 to 5,288 s each on 16 vCPUs (AMD EPYC, Intel Xeon).", "LAK ground state, with core levels and field gradients, in VASP (168 atoms): 672 s on 16 vCPUs (Intel Xeon).", "HSE06 ground state, with core levels and field gradients, in VASP (168 atoms): 3,177 s on 16 vCPUs (Intel Xeon)."]}